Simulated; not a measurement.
{"formula": "Ta14WFe", "space_group": "Cmmm", "property": "magnetic ground state among collinear orders", "method": {"name": "r²SCAN", "program": "dft", "known_error": "On metals of V to Ni other than oxides and halides in our tests, it told rightly whether a magnet has a net moment or is an antiferromagnet in 82 of 96, made strong magnets' net moments 14% too large on average, and gave moments to 13 of 22 that have no magnetic order. Its competing phases and elements may have used any of our builds. Put on one zero, their energies agreed within 0.13 meV per atom in nine of ten, but about one magnetic run in fifty ended in another state."}, "notes": ["The moments are spins alone, and a site's is that within a sphere whose radius is about 0.4 of its atom's shortest bond.", "A label such as Ta6 counts that element's sites, in the structure's order.", "The values with spin–orbit coupling rest on a further run, with no atom moved and the spins started along c. All the others leave it out.", "r²SCAN puts the magnetic metals Cr, Fe and Co too low in energy beside many of their compounds, so one that has been made can seem unstable, most of all where that element is among its competing phases.", "Plain r²SCAN's moments in the antiferromagnetic metals that we tested were about right where the measured ones are large, but 1 to 2 μB too high where those are about 2 μB or less. Plain r²SCAN also gives moments, small or large, to many metals that have no magnetic order."], "caution": "Some of these results are doubtful; see the notes after them.", "values": {"magnetic_order": "antiferromagnetic", "kind_of_order_is_decided_in_this_method": true, "net_moment_μB_per_formula_unit": 0.0, "site_moments_μB": {"Ta6": [0.07, -0.07], "W": [0.06, -0.06], "Fe": [1.99, -1.99]}, "with_spin_orbit": {"sizes_of_spin_moments_μB": {"Fe": 2.0}}, "without_it_on_the_same_k_points": {"sizes_of_spin_moments_μB": {"Fe": 2.0}}, "list_of_orders": [{"order": "the ground state's order (spins opposed in all of the Fe–Fe pairs at 5.68 Å and all at 9.21 Å)", "energy_meV_per_magnetic_atom": -16.6}, {"order": "spins opposed in none of the Fe–Fe pairs at 5.68 Å and all at 9.21 Å", "energy_meV_per_magnetic_atom": -14.6}, {"order": "spins opposed in all of the Fe–Fe pairs at 5.68 Å and none at 9.21 Å", "energy_meV_per_magnetic_atom": -7.1}, {"order": "parallel spins", "energy_meV_per_magnetic_atom": 0}]}, "structure": {"cell": {"a": 6.525, "b": 9.284, "c": 9.224}, "sites": [["Ta", "2a", 0, 0, 0], ["Ta", "2b", 0.5, 0, 0], ["Ta", "4e", 0.25, 0.25, 0], ["Ta", "4f", 0.25, 0.25, 0.5], ["Ta", "8n", 0, 0.2504, 0.2488], ["Ta", "8o", 0.249, 0, 0.2623], ["W", "2c", 0.5, 0, 0.5], ["Fe", "2d", 0, 0, 0.5]], "relaxed_in": "r²SCAN", "starting_structure": "a guess, made by putting other elements into a known structure and scaling its cell"}, "ground_state": {"method": "r²SCAN", "program": "dft", "energy_above_hull_meV_per_atom": 43}, "notes_on_the_results": {"notes": ["By their coarse meshes of k-points, the list's energies can be several meV off.", "Spins are opposed in all of the Fe–Fe pairs at 5.67 Å and in none at 6.52 Å.", "This is the lowest state found from 11 collinear starts. The list's distances and energies, per Fe, are from rougher runs with fewer k-points, on the structure relaxed from parallel spins. With the two compared states relaxed and with the full k-points, this state lies 18.5 meV per Fe below parallel spins. The list leaves out further states, from +21 up."]}}